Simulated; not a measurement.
{"kind": "the pinning of a ferroelectric domain wall by a point defect", "material": "PbTiO₃", "phase": "the tetragonal perovskite (P4mm), whose non-polar parent is cubic", "condition": "on its own relaxed lattice", "wall": "head-to-tail 90° wall on (101)", "defect": "a vacancy of Pb paired with a vacancy of O, neutral", "site": "at (0, 0, 0) and (−0.5, 0, −0.5) of the non-polar parent's cell", "method": "Plane-wave PAW DFT at 0 K, with no applied field and no zero-point energy, in our DFT code, whose builds are named with the runs below. The main method is r²SCAN+rVV10, on whose forces the structures were relaxed. The periodic cell has 260 sites and two walls, and is 37 Å long. Its vectors are held at the clean cell's for each place. The defect repeats every 9.6 Å along the wall, one to 89 Å², and every energy is for that area. One wall was put at 7 places, 1.4 Å apart. At each, the defect began on its own site, wherever the switching had carried that, and its diffusion wasn't searched. Deep in a domain the defect lies 11.3 Å or more from either wall. Each time DFT relaxed it, the learned potential PET-MAD then relaxed 11 shaken copies, and DFT tried the lowest other forms that it found, and those from the wall's other places, if any. These walls slide easily, so each was held in place by one weighted sum of the polar shifts about it, with steps that PET-MAD proposed, and the barriers are read from those seven energies, which makes them lower bounds. At the lowest place the wall was then let go. The values in r²SCAN, PBEsol, LDA and HSE06 are single points on the main method's structures, which tend to agree better than separate relaxations would. In one test such points' barriers in the LDA and HSE06 changed by 15 mJ/m² with the cell's length, which is more than this wall's whole barrier, so those aren't given. Our DFT code's energies are on a shifted 2×2×1 k-mesh, at a cutoff of 540 eV (510 in HSE06). Its search for lower electronic states was on for each of those points, which were closed shells, without spin.", "numerical_checks": "For 55 cases in AlN, GaN and ZnO, a cell of 1.5 or 2 times the area, with longer columns, changed 54 bindings by 0.012 eV on average (7% of their mean size, and 0.15 eV at most, though some under 0.04 eV rose by half or more), and one by 0.22 eV, or 46% (GaN's N vacancy with a charge of +3, which took another form in the wider cell). But the barrier through the defect, less the clean wall's, fell in 46 of the 47 that have one, on average by about 100% of its mean size, and in nine enough to change its sign. For three defects in PbTiO₃, at 2.25 times the area, those two changes were 27% and 87%. For six at HfO₂'s Pbca wall, at twice the area, they were 7% and 104%, and for a charged vacancy the second changed sign. At another of HfO₂'s (010) walls three bindings fell by 8 to 38%, most for a charged vacancy that had held the wall partway through a step. So barriers, and such bindings, hold only for the cell that is named. Other walls of fluorites, and the niobates, hadn't been compared so. In 16 cases VASP's bindings on the same structures differed by 4% on average. Three times as many shaken copies changed none of 15 defects in AlN, HfO₂ and PbTiO₃ by over 1 meV, but shakes can miss a lower form altogether. Only fluorites can have had such starts, and the method says if they did. ", "series": ["The head-to-tail 90° wall on (101), in PbTiO₃, on its own relaxed lattice, with a defect at (0, 0, 0) and (−0.5, 0, −0.5) of the non-polar parent's cell, in a supercell of 260 sites, changing the defect"], "lab_check": "No measured barrier or binding energy was found, nor any directly measured wall energy, so those are unchecked. The check on walls' widths was missed. In the main method PbTiO₃'s 90° wall has a width 2ξ of 3.5 Å, against 10 to 15 Å imaged at room temperature (65 to 77% less), and its energy of 70 mJ/m² is 40% above an estimate from those images (both as quoted in arXiv:cond-mat/0109257). Its 180° wall on SrTiO₃'s lattice goes from −90% to +90% in 1.4 cells, against 2 to 3 (arXiv:2209.01912). BaTiO₃'s 90° wall couldn't be compared, since its unstrained tetragonal phase is unstable at 0 K. PbTiO₃'s c/a is 1.086 in the main method and 1.167 in plain r²SCAN, against 1.064 at room temperature (2 and 10% more; doi:10.1107/S2052520616005114). Fe paired with an oxygen vacancy pins walls more than Nb does, as the hardening of PZT suggests (PMC5458888).", "frame": "The wall lies in the xy plane, with the domain A above it and B below, and a step moves it upwards, so that B grows. From the non-polar parent, A's cations are shifted against its anions towards +x, and B's towards −x, and at a 90° wall both towards +z as well. A row is a line of atoms along x.", "meanings": "The binding energy is how far the lowest of the wall's places lies below the defect deep in the domain that it prefers. It's about zero or negative for a defect that repels the wall. The highest climb is the largest rise from any place to a later one as the wall passes, where steps beyond those calculated are taken to have the clean barrier.", "binding_energy_eV": {"r²SCAN+rVV10": 0.239, "r²SCAN": 0.251, "PBEsol": 0.225, "LDA": 0.27, "HSE06": 0.295}, "energy_deep_in_B_less_that_deep_in_A_eV": {"r²SCAN+rVV10": 0.001, "r²SCAN": 0.002, "PBEsol": 0.004, "LDA": 0.011, "HSE06": 0.012}, "clean_wall's_barrier_eV": {"r²SCAN+rVV10": 0.043, "r²SCAN": 0.047, "PBEsol": 0.047}, "highest_climb_to_pass_the_defect_upwards_and_downwards_eV": {"r²SCAN+rVV10": [0.283, 0.282], "r²SCAN": [0.301, 0.298], "PBEsol": [0.276, 0.272]}, "as_the_wall_passes": {"states": ["defect deep in A", "wall 2.8 Å below the pair's middle", "wall 1.5 Å below the pair's middle", "wall 0.2 Å below the pair's middle", "wall 1.3 Å above the pair's middle", "wall 2.8 Å above the pair's middle", "wall 4.1 Å above the pair's middle", "wall 5.6 Å above the pair's middle", "defect deep in B"], "energies_eV": {"r²SCAN+rVV10": [0.0, -0.029, -0.184, -0.239, -0.183, -0.102, 0.014, 0.004, 0.001], "r²SCAN": [0.0, -0.025, -0.187, -0.251, -0.196, -0.109, 0.015, 0.002, 0.002], "PBEsol": [0.0, -0.031, -0.17, -0.225, -0.164, -0.089, 0.029, 0.007, 0.004], "LDA": [0.0, -0.02, -0.27, -0.096, 0.009, 0.011], "HSE06": [0.0, 0.028, -0.295, -0.129, 0.001, 0.012]}}, "in_r²SCAN+rVV10": {"clean_wall_energy_mJ_per_m2": 69, "single_domain": {"lattice_Å": {"a": 3.875, "c": 4.21}, "change_of_polarisation_as_the_wall_passes_by_Berry_phases_µC_per_cm2": 142.2}, "deep_in_A": {"a vacancy of Pb": {"distances_of_the_nearest_counter_ions_from_the_empty_site_Å": [2.6, 2.66, 2.7, 2.7, 2.76, 2.76]}, "a vacancy of O": {"distances_of_the_nearest_counter_ions_from_the_empty_site_Å": [2.19, 2.19, 2.66, 2.7, 3.19, 4.27]}, "from_the_first_part_to_the_second_Å": [-0.62, 0.0, -3.24], "furthest_move_of_a_host_atom": "O, by 0.26 Å"}, "deep_in_B": {"a vacancy of Pb": {"distances_of_the_nearest_counter_ions_from_the_empty_site_Å": [2.6, 2.66, 2.69, 2.7, 2.76, 2.76]}, "a vacancy of O": {"distances_of_the_nearest_counter_ions_from_the_empty_site_Å": [2.19, 2.19, 2.66, 2.69, 3.19, 4.28]}, "from_the_first_part_to_the_second_Å": [0.62, 0.0, -3.24], "furthest_move_of_a_host_atom": "O, by 0.26 Å"}, "at_the_lowest_of_the_wall's_places": {"a vacancy of Pb": {"distances_of_the_nearest_counter_ions_from_the_empty_site_Å": [2.61, 2.64, 2.64, 2.72, 2.83, 2.84]}, "a vacancy of O": {"distances_of_the_nearest_counter_ions_from_the_empty_site_Å": [2.18, 2.18, 2.68, 2.69, 3.16, 4.26]}, "from_the_first_part_to_the_second_Å": [-0.17, 0.0, -3.23], "furthest_move_of_a_host_atom": "O, by 0.25 Å"}}, "from_the_last_filled_level_to_the_first_empty_one_on_the_k-mesh_deep_in_A_deep_in_B_and_at_the_lowest_place_eV": {"r²SCAN+rVV10": [2.18, 2.18, 2.19], "HSE06": [3.08, 3.07, 3.07], "with_the_walls_and_no_defect": {"r²SCAN+rVV10": 2.36, "HSE06": 3.27}}, "structure_in_r²SCAN+rVV10": {"about": "The atoms within 3.9 Å of the first-named part of the defect at the lowest of the wall's places, in Å from it.", "atoms": ["O -0.102 0.000 2.611", "O 1.277 -2.014 1.125", "O 1.277 2.015 1.125", "O 2.690 0.000 -0.394", "O -1.660 -2.014 1.107", "O -1.660 2.015 1.107", "O 1.083 -1.810 -1.934", "O 1.083 1.811 -1.934", "O -3.156 0.000 -0.382", "O -1.757 -1.972 -1.807", "O -1.757 1.973 -1.807", "Ti 2.706 -1.891 -0.054", "Ti 2.706 1.892 -0.054", "Ti 0.168 -1.880 2.714", "Ti 0.168 1.881 2.714", "Ti -2.921 -1.926 -0.103", "Ti -2.921 1.926 -0.103", "Ti -0.377 -2.154 -2.988", "Ti -0.377 2.155 -2.988", "Pb 2.475 0.000 -2.755", "Pb -2.540 0.000 2.822", "Pb -0.008 -3.854 0.079", "Pb -0.008 3.854 0.079"]}, "run_times": ["r²SCAN+rVV10 relaxation of the unit cell in our DFT code, with starts or steps proposed by the learned potential PET-MAD, and its Berry phases (5 atoms): 31 s on 8 vCPUs (AMD EPYC).", "r²SCAN+rVV10 relaxations and elastic bands of a clean wall in our DFT code, with starts or steps proposed by the learned potential PET-MAD (65 atoms): 1,743 s on 8 vCPUs (AMD EPYC).", "r²SCAN+rVV10 single points in our DFT code, with a search for lower electronic states (65 atoms): 338 s on 8 vCPUs (AMD EPYC).", "r²SCAN+rVV10 relaxations of the clean wall in the defect's cell, in our DFT code, with starts or steps proposed by the learned potential PET-MAD (260 atoms): 1,475 s on 32 vCPUs (AMD EPYC).", "r²SCAN+rVV10 relaxations of the defect with the wall at one place, in our DFT code, with starts or steps proposed by the learned potential PET-MAD, 10 runs (258 atoms): 366 to 2,113 s each on 16 vCPUs (AMD EPYC, Intel Xeon).", "r²SCAN+rVV10 relaxations in our DFT code, where the defect's forms at the wall's places differed, from each other's (258 atoms): 2,975 s on 16 vCPUs (AMD EPYC).", "r²SCAN+rVV10 single points in our DFT code, with a search for lower electronic states, 2 runs (258 to 260 atoms): 1,454 to 3,709 s each on 16 vCPUs (AMD EPYC).", "r²SCAN single points in our DFT code, with a search for lower electronic states, 2 runs (258 to 260 atoms): 1,357 to 15,453 s each on 16 vCPUs (AMD EPYC, Intel Xeon).", "PBEsol single points in our DFT code, with a search for lower electronic states, 2 runs (258 to 260 atoms): 357 to 1,157 s each on 16 vCPUs (AMD EPYC).", "LDA single points in our DFT code, with a search for lower electronic states, 2 runs (258 to 260 atoms): 306 to 914 s each on 16 vCPUs (AMD EPYC).", "HSE06 single points in our DFT code, with a search for lower electronic states (260 atoms): 188 s on one H200.", "HSE06 single points in our DFT code, with a search for lower electronic states (258 atoms): 10,243 s on 32 vCPUs (AMD EPYC)."]}